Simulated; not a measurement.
{"formula": "LaCu3Al2", "space_group": "Cmmm", "property": "plasma frequency and Fermi velocity", "method": {"name": "r²SCAN", "program": "The DFT code and BoltzTraP2 26.3.1", "known_error": "In our tests on 28 metals, its plasma frequencies missed the measured ones by 13% in the median and were mostly too high, most of all in the magnets Fe and FeSn, at 1.7 and 2.6 times the measured."}, "notes": ["BoltzTraP2 interpolated the bands from 870 irreducible k-points. The sums over the Fermi surface are at 300 K, without spin–orbit coupling. The plasma frequency is Drude's, unscreened. All electrons are taken to have one mean free path λ, which isn't calculated. Correlations that make electrons heavier are left out."], "values": {"plasma_frequency_eV": 4.96, "rms_fermi_velocity_1e5_m_per_s": 6.24, "resistivity_times_mean_free_path_1e-16_ohm_m2": 13.1, "lowest_plasma_frequency_eV": 4.6, "highest_plasma_frequency_eV": 5.41, "resistivity_times_mean_free_path_along_best_axis_1e-16_ohm_m2": 10.9, "resistivity_times_mean_free_path_along_worst_axis_1e-16_ohm_m2": 14.6}, "structure": {"cell": {"a": 5.366, "b": 9.006, "c": 4.184}, "sites": [["La", "2a", 0, 0, 0], ["Cu", "2c", 0.5, 0, 0.5], ["Cu", "4i", 0, 0.3376, 0], ["Al", "4f", 0.25, 0.25, 0.5]], "relaxed_in": "r²SCAN", "starting_structure": "a calculated one from the Materials Project"}, "ground_state": {"method": "r²SCAN", "program": "dft", "energy_above_hull_meV_per_atom": 0, "magnetic_order": "none"}, "notes_on_the_results": {"notes": ["The plasma frequency is 5.41 eV along a, 4.83 along c and 4.60 along b, with a root mean square of 4.96. On their own k-mesh, these sums have 0.41 states per eV and atom at the Fermi level.", "The resistivity times λ is 10.9 × 10⁻¹⁶ Ω m² along a, 14.4 along c and 14.6 along b, with a harmonic mean of 13.1."]}, "run_times": {"this_property": ["r²SCAN single point with band energies (6 atoms, 420 k-points, bands at 135 k-points): 17 s on 4 vCPUs (AMD EPYC).", "r²SCAN single point with band energies, 4 runs (6 atoms, 420 k-points): from 8 s (bands at 320 k-points) to 11 s (bands at 870 k-points) on 16 vCPUs (AMD EPYC), summing to 37 s.", "BoltzTraP2, band interpolation and Boltzmann transport, 3 runs (6 atoms, 5 bands): from 10 s (135 irreducible k-points) to 12 s (347 irreducible k-points) on 4 vCPUs (AMD EPYC), summing to 32 s.", "Together these used 13 vCPU-minutes."]}}